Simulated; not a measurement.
{"formula": "InGaS2", "space_group": "C2/c", "property": "effective masses", "method": {"name": "r²SCAN+rVV10 without spin–orbit coupling or phonons, as the bare bands' conductivity masses, averaged over each edge's carriers at 300 K", "program": "The DFT code and BoltzTraP2 26.3.1", "known_error": "In our tests against HSE06 with spin–orbit coupling, r²SCAN's mean masses were 8% off for the electrons of 12 semiconductors and 13% off for the holes of nine, which were mostly too light."}, "notes": ["A carrier's mass is the harmonic mean over directions.", "The distance to the next band is the least at one k-point, among the states within 0.1 eV of the edge.", "Spin–orbit coupling on its heavy atoms can change the masses markedly.", "Coordinates of k are in the reciprocal axes of the conventional cell."], "caution": "The crystal's structure or ground state is in some doubt; see the notes after the results.", "values": {"electron_mass_mₑ": 0.29, "electron_masses_by_direction_mₑ": {"at 2° from c": 0.15, "at 2° from the normal to the bc plane": 0.54, "along b": 0.62}, "electron_density_of_states_mass_mₑ": 0.36, "effective_density_of_conduction_states_at_300_K_per_cm3": 5.3e+18, "conduction_bottom_at": "zone-boundary point k = (0, 1, 0)", "distance_to_the_next_conduction_band_eV": 2.17, "hole_mass_mₑ": 0.56, "hole_masses_by_direction_mₑ": {"at 15° from the normal to the bc plane": 0.45, "along b": 0.47, "at 15° from c": 0.98}, "hole_density_of_states_mass_mₑ": 0.95, "effective_density_of_valence_states_at_300_K_per_cm3": 2.3e+19, "valence_top_at": "near k = (0.38, 0, −0.4)", "distance_to_the_next_valence_band_eV": 1.57}, "structure": {"cell": {"a": 9.953, "b": 8.036, "c": 5.975, "beta": 127.41}, "sites": [["In", "4e", 0, 0.0628, 0.25], ["Ga", "4e", 0, 0.5125, 0.25], ["S", "8f", 0.1539, 0.346, 0.1667]], "relaxed_in": "r²SCAN+rVV10", "starting_structure": "a calculated one from the Open Quantum Materials Database"}, "ground_state": {"method": "r²SCAN+rVV10", "program": "dft", "energy_above_hull_meV_per_atom": 78, "magnetic_order": "none"}, "notes_on_the_results": {"notes": ["The remaining notes are on the crystal's structure and ground state.", "The crystal's relaxation moved far from the starting structure.", "Another structure of this formula, one from Alexandria in space group I4/mcm, lies 64 meV per atom below the crystal.", "At its size, the gap in r²SCAN+rVV10 is typically 20 to 40% too narrow, by our tests, and can be under half the real one."]}, "run_times": {"this_property": ["r²SCAN+rVV10 single point with band energies, 5 runs (8 atoms, 140 k-points): from 9 s (bands at 320 k-points) to 28 s (bands at 260 k-points) on 16 vCPUs (Intel Xeon), summing to 81 s.", "r²SCAN+rVV10 single point with band energies (8 atoms, 140 k-points, bands at 1 k-point): 13 s on 4 vCPUs (Intel Xeon).", "BoltzTraP2, band interpolation and Boltzmann transport (8 atoms, 2 bands, 585 irreducible k-points): 10 s on 4 vCPUs (Intel Xeon).", "Together these used 23 vCPU-minutes."]}}